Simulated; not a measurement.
{"formula": "Sc3AsS", "space_group": "Pnma", "property": "electric field gradients and quadrupole couplings", "method": {"name": "r²SCAN", "program": "dft", "known_error": "In our tests on 74 crystals, none a known magnet or with a U, 83 quadrupole couplings lay typically 10% from the measured ones, but small ones can be far off, and in four salts with nearly degenerate d orbitals Fe's Mössbauer splittings were mostly 1.6 to 3 times too large."}, "notes": ["The gradients are for atoms at rest. Vzz is the tensor's principal value of largest size. A coupling is the size of eQVzz/h, for the isotope's tabulated quadrupole moment Q (Stone, IAEA, INDC(NDS)-0833, 2021). A site's number counts its element's sites in the structure's order.", "The gradients are those of the magnetic state, whose order, uneven filling of the orbitals or slight distortion can give a site a gradient or an asymmetry that the structure's symmetry forbids. Where it makes a site's atoms differ, the largest is given. An NQR line leaves out the hyperfine field of that order, which would split it."], "caution": "Some of these results are doubtful; see the notes after them.", "values": {"sites": {"Sc1": {"Vzz_1e21_V_per_m2": -2.1, "asymmetry": 0.64, "isotope": "45Sc", "quadrupole_coupling_size_MHz": 11.2, "highest_NQR_line_MHz": 2.29}, "Sc2": {"Vzz_1e21_V_per_m2": -1.22, "asymmetry": 0.36, "isotope": "45Sc", "quadrupole_coupling_size_MHz": 6.51, "highest_NQR_line_MHz": 1.38}, "Sc3": {"Vzz_1e21_V_per_m2": -1.52, "asymmetry": 0.08, "isotope": "45Sc", "quadrupole_coupling_size_MHz": 8.1, "highest_NQR_line_MHz": 1.73}, "As": {"Vzz_1e21_V_per_m2": 6.53, "asymmetry": 0.29, "Vzz_axis": "at 83° to its shortest bond (to Sc)", "isotope": "75As", "quadrupole_coupling_size_MHz": 49.1, "highest_NQR_line_MHz": 24.9}, "S": {"Vzz_1e21_V_per_m2": 2.6, "asymmetry": 0.07, "isotope": "33S", "quadrupole_coupling_size_MHz": 4.36, "highest_NQR_line_MHz": 2.18}}}, "structure": {"cell": {"a": 7.128, "b": 3.784, "c": 14.22}, "sites": [["Sc", "4c", -0.0023, 0.25, 0.0992], ["Sc", "4c", 0.1406, 0.25, 0.5639], ["Sc", "4c", 0.3399, 0.25, 0.7766], ["As", "4c", 0.3796, 0.25, 0.2047], ["S", "4c", 0.2526, 0.25, 0.9526]], "relaxed_in": "r²SCAN", "starting_structure": "a calculated one from the Alexandria database"}, "ground_state": {"method": "r²SCAN", "program": "dft", "energy_above_hull_meV_per_atom": 31, "magnetic_order": "antiferromagnetic", "kind_of_order_is_decided_in_this_method": false}, "notes_on_the_results": {"notes": ["By Löwdin's projections, As's p orbital along the axis of Vzz holds 1.35 electrons, and the two across it 1.40 each on average. These counts move charge from anions to cations, so they compare only between sites with like neighbours, and to about 0.03 electron. In our tests an imbalance of under 0.2 electron followed the gradient poorly.", "At Sc1, Sc2, Sc3 and S, a coarser mesh of k-points may change the gradient by up to a quarter, or by 0.04 × 10²¹ V/m² where it is small.", "The remaining notes are on the crystal's structure and ground state.", "The magnetic order is undecided, since the lowest states are too close to rank with confidence. DFT often gives a metal weak moments that the real one lacks, so this one's may not be real."]}, "run_times": {"this_property": ["r²SCAN single point with electric field gradients, 2 runs (20 atoms, spin-polarised): 1.9 min (252 k-points) and 3.9 min (504 k-points) on 16 vCPUs (AMD EPYC).", "r²SCAN single point (20 atoms, 252 k-points, spin-polarised): 2.2 min on 16 vCPUs (AMD EPYC).", "Together these used 2.1 vCPU-hours."]}}